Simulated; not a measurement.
{"formula": "FeSi2", "space_group": "Cmce", "property": "point defect", "of": {"defect": "In on Si's site", "site": ["Si", "16g", 0.1282, 0.2265, 0.4506]}, "method": {"name": "HSE06 supercell at one k-point, with the atoms relaxed from where r²SCAN left them after a search in PBEsol, and corrected for its size, with r²SCAN's changes of energy in a larger supercell of 144 atoms", "program": "VASP 6.6.1, with our DFT code for the band gap and the permittivities, and pydefect 0.10.1 for the correction", "known_error": "Only two deep acceptors' levels were checked, which were 0.06 and 0.13 eV deeper than measured; those tests had no larger supercell and no relaxation in the hybrid."}, "notes": ["An element's sites are numbered in the order in which the structure lists them.", "The remaining notes are on the crystal's structure and ground state.", "In an intermetallic compound, boride, carbide or silicide of a transition metal, the gap in r²SCAN can be too wide as well as too narrow."], "caution": "Some of these results are doubtful; see the notes after them.", "values": {}, "structure": {"cell": {"a": 9.815, "b": 7.704, "c": 7.755}, "sites": [["Fe", "8d", 0.2168, 0, 0], ["Fe", "8f", 0, 0.1932, 0.1878], ["Si", "16g", 0.1267, 0.0444, 0.727], ["Si", "16g", 0.1282, 0.2265, 0.4506]], "relaxed_in": "r²SCAN", "starting_structure": "a measured one from the Crystallography Open Database"}, "ground_state": {"method": "r²SCAN", "program": "our DFT code", "energy_above_hull_meV_per_atom": 0, "magnetic_order": "none"}, "notes_on_the_results": {"notes": ["Charges from +3 to −1 were calculated, in a supercell of 72 atoms whose images lie 9.8 Å apart. There, at one mean-value k-point, away from Γ, VASP relaxed 33 defect structures with PBEsol, and then, with r²SCAN, the best at each charge that the defect held. A relaxation stops, often at its first step in the second functional, once it is predicted to gain under 4 meV more in the first or 8 meV in the second, and that gain is counted. One that runs out of steps may have up to 50 meV left. The size correction (after Kumagai and Oba) uses a static permittivity of 38 to 40 by axis. Each of two sites of Si had its own search through the charges. The numbers here are for the site Si2, on which the defect costs least in r²SCAN, to within 0.05 eV, at a charge of 0.", "VASP then relaxed the perfect cell and five of the defect's structures in HSE06, on the same lattice. The perfect cell's atoms moved by up to 0.02 Å, which gained 0.04 eV, and the defect's structures were given the same moves beforehand. The valence-band top is the perfect cell's highest level, moved by r²SCAN's step from its k-point to the true top. The gap of 1.62 eV is HSE06's by our DFT code on r²SCAN's structure, plus the 0.02 eV by which relaxing widened it at the cell's k-point.", "With r²SCAN, VASP also relaxed the states that are stable or nearly so in a larger supercell, of 144 atoms whose images lie 12.5 Å apart, and corrected them likewise. That changed their energies by −0.05 eV at +1, +0.01 eV at 0 and 0.00 eV at −1. HSE06 wasn't run in that cell, and its energies at those charges are given the same changes.", "Its levels in HSE06 aren't settled, since not every run finished soundly.", "Counting from the valence-band top, the study from r²SCAN's energies, in HSE06's gap of 1.60 eV on r²SCAN's structure, has (0/−1) at 0.36 eV.", "These further numbers aren't settled. By HSE06's own states, at +3, 0 and −1, (0/−1) lies 0.70 eV above the valence-band top."]}, "run_times": {"this_property": ["Our DFT code, r²SCAN single point (24 atoms, 36 k-points): 13 s on 4 vCPUs (AMD EPYC).", "Our DFT code, HSE06 single point with band energies (24 atoms, 64 k-points, bands at 4 k-points): 3.9 min on 16 vCPUs (AMD EPYC).", "Our DFT code, r²SCAN single point with band energies (24 atoms, 64 k-points, bands at 4 k-points): 18 s on 4 vCPUs (AMD EPYC).", "Our DFT code, r²SCAN DFPT Γ-point phonons, permittivity and Born charges with their ground state (24 atoms, 72 k-points, further k-points of its own for the field's response): 91 s on 16 vCPUs (AMD EPYC).", "pydefect, finite-size charge corrections, 62 runs: 2 to 4 s each on 4 vCPUs, summing to 2.6 min.", "Its runs, timed or not, include those on the perfect crystal, and the semilocal search for the defect's structures."]}}